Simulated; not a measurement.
{"formula": "NiSe5", "space_group": "Cmmm", "property": "relaxed structure and formation energy", "method": {"name": "r²SCAN+rVV10", "program": "dft", "known_error": "On layered crystals in our tests, it missed measured formation enthalpies by 0.08 eV per atom and volumes by 1.9% on average. Its competing phases and elements may have used any of our builds. Put on one zero, their energies agreed within 0.13 meV per atom in nine of ten, but about one magnetic run in fifty ended in another state."}, "notes": ["A learned potential took the relaxation's first steps, and DFT finished it. No distortion of lower symmetry was looked for, except any that an order of spins or orbitals brings, so the crystal may be unstable against one.", "The hull is built from a list of measured and predicted phases of these elements, in the same method. Most of those were relaxed by a learned potential and then loosely by DFT, which in a few left the potential's cell as it was.", "In our tests the cohesive energies of 22 transition metals missed by 0.4 eV per atom on average, and a compound carries its elements' errors in proportion.", "The states at the Fermi level are averaged over about 0.1 eV.", "A label such as Se1 counts that element's sites, in the structure's order.", "The formation energy is relative to ferromagnetic fcc Ni and trigonal Se.", "Our list of phases has no other structure of this formula, so none was compared.", "Without a U, r²SCAN+rVV10 can turn an insulating sulfide or selenide with moments into a metal, as r²SCAN did GaV₄S₈ in our tests, though most such metals had no gap in HSE06 either.", "r²SCAN+rVV10 can give a metal moments that are too large, or that the real one lacks, and can choose the wrong order."], "values": {"formation_energy_eV_per_atom": -0.062, "energy_above_hull_meV_per_atom": 111, "cohesive_energy_eV_per_atom": 3.13, "band_gap_eV": 0.0, "states_at_fermi_level_per_eV_per_atom": 0.2, "unenhanced_sommerfeld_coefficient_mJ_per_K2_per_mol_of_atoms": 0.47, "density_g_per_cm3": 5.89, "volume_Å3_per_atom": 21.3, "magnetic_order": "antiferromagnetic", "kind_of_order_is_decided_in_this_method": true, "net_moment_μB_per_formula_unit": 0.0, "dimensions_of_bonding": 2, "is_polar": false, "nearest_neighbours_Å": {"Ni–Se": 2.42, "Se–Se": 2.62}, "neighbours": {"Ni": "6 Se (4 at 2.42 and 2 at 2.67 Å) [NiSe₆ octahedron, uneven bonds, angles 84 to 96°]", "Se1": "4 Se at 2.62 Å and 2 Ni at 2.67 Å", "Se2": "2 Ni at 2.42 Å (96° apart) and 2 Se at 2.69 Å", "Se3": "4 Se (2 at 2.62 and 2 at 2.69 Å)"}, "shortest_distances_of_other_pairs_Å": {"Ni–Ni": 3.59}, "lowest_mixture_of_other_formulas": [{"formula": "NiSe2", "space_group": "Pa-3", "share_of_atoms": 0.5, "formation_energy_eV_per_atom": -0.346, "structure_is_from": "the Materials Project"}, {"formula": "Se", "share_of_atoms": 0.5}], "energy_above_that_mixture_meV_per_atom": 111}, "structure": {"cell": {"a": 3.593, "b": 13.299, "c": 5.349}, "sites": [["Ni", "2a", 0, 0, 0], ["Se", "2d", 0, 0, 0.5], ["Se", "4i", 0, 0.3785, 0], ["Se", "4j", 0, 0.3567, 0.5]], "relaxed_in": "r²SCAN+rVV10", "before_relaxation": {"source": "a calculated one from the Alexandria database", "space_group": "Cmmm", "cell": {"a": 3.63, "b": 14.162, "c": 5.409}, "sites": [["Ni", "2a", 0, 0, 0], ["Se", "2d", 0, 0, 0.5], ["Se", "4i", 0, 0.3878, 0], ["Se", "4j", 0, 0.3656, 0.5]]}}, "notes_on_the_results": {"notes": ["Through its 6 Se, Ni shares edges with 2 Ni, and corners with 2 Ni (Ni–Se–Ni 180°).", "The strongest bonds, judged by their lengths, form layers, and the shortest contact between those is Se–Se at 3.36 Å.", "Its electrons could fill whole bands, but these overlap the next by at least 1.54 eV."]}, "run_times": {"relaxation_and_ground_state": ["The learned potential PET-OMat, first guess at the structure, which DFT may not use (6 atoms): 12 s on 4 vCPUs (AMD EPYC).", "r²SCAN+rVV10 single point, 5 runs (6 atoms): from 8 s (240 k-points, light settings) to 13 s (240 k-points, spin-polarised, light settings) on 4 vCPUs (AMD EPYC), summing to 51 s.", "r²SCAN+rVV10 single point, 7 runs (spin-polarised, light settings): from 7 s (12 atoms, 144 k-points) to 23 s (24 atoms, 72 k-points) on 16 vCPUs (AMD EPYC), summing to 90 s.", "r²SCAN+rVV10 relaxation, 5 runs: from 9 s (6 atoms, 360 k-points, 7 steps) to 42 s (12 atoms, 180 k-points, spin-polarised, 12 steps) on 16 vCPUs (AMD EPYC), summing to 1.8 min.", "r²SCAN+rVV10 single point with band energies (12 atoms, 432 k-points, bands at 160 k-points, spin-polarised): 49 s on 16 vCPUs (AMD EPYC).", "Together these used 70 vCPU-minutes."]}}